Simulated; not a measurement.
{"formula": "Co4PtGa5", "space_group": "P4/mmm", "property": "orbital make-up of the electronic states", "method": {"name": "r²SCAN, with Löwdin's projections of the states", "program": "our DFT code", "known_error": "In our tests on 61 crystals, our DFT code and VASP agreed within 0.05 eV on a centre and 1 point on a share nine times in ten, but another choice of orbitals often changes a share by 10 to 60% of itself, and typically moves a centre by 0.1 eV, or by 0.3 for an early metal's d and 0.7 for a metal's p."}, "notes": ["Our DFT code projects the states on free atoms' orbitals, made orthogonal by Löwdin's method, and our own script averages over energy, so counts and shares are approximate.", "A shell's centre is the mean energy of the middle 80% of its filled states, over all its element's atoms, and its marks are the means around their 10% and 90% points. Its count includes its share of the bonds, so a formally empty shell has one too.", "Energies are from the Fermi level, and states are counted down to −12 eV, or −17 for Ga 4s and Ga 4p. A shell may have gaps between its marks, so its centre is a mean and needn't be a level. Weight in a distant band can pull a mark far out, and the centre too.", "Densities of states are of both spins, and are converged to about 5%, except beside narrow peaks and in dips. Those at the Fermi level are averaged over about 0.1 eV, so beside a steep edge they take in its tail.", "The rest of the states lies in shells that aren't named, such as most elements' outer s, or in no orbital, as between the atoms. Most metals' empty p shells aren't projected on, so their neighbours' counts and shares take in part of that weight.", "These states are calculated without spin–orbit coupling, which would split Pt 5d.", "The remaining notes are on the crystal's structure and ground state.", "r²SCAN puts the magnetic metals Cr, Fe and Co too low in energy beside many of their compounds, so one that has been made can seem unstable, most of all where that element is among its competing phases.", "r²SCAN can give a metal moments that are too large, or that the real one lacks, and can choose the wrong order."], "values": {"filled_shells": {"Co 3d": {"electrons_per_atom": 8.0, "centre_eV": -1.89, "lower_mark_eV": -3.9, "upper_mark_eV": -0.7}, "Pt 5d": {"electrons_per_atom": 9.0, "centre_eV": -4.23, "lower_mark_eV": -6.8, "upper_mark_eV": -2.0}, "Ga 4s": {"electrons_per_atom": 1.0, "centre_eV": -7.95, "lower_mark_eV": -11.0, "upper_mark_eV": -4.2}, "Ga 4p": {"electrons_per_atom": 2.3, "centre_eV": -4.81, "lower_mark_eV": -9.4, "upper_mark_eV": -1.5}}, "states_at_the_fermi_level_per_eV_per_atom": 0.33, "mean_states_per_eV_per_atom_in_ranges_from_the_fermi_level": {"−1.5 to 0 eV": 1.01, "−0.3 to 0 eV": 0.37, "0 to 0.3 eV": 0.31, "0 to 1.5 eV": 0.43}, "shares_at_the_fermi_level_percent": {"Co 3d": 57, "Ga 4p": 21, "Pt 5d": 12, "Ga 4s": 3, "the rest": 8}, "states_at_the_fermi_level_per_eV_per_atom_of_its_element": {"Co 3d": 0.47, "Pt 5d": 0.38, "Ga 4s": 0.02, "Ga 4p": 0.14}}, "structure": {"cell": {"a": 2.918, "c": 14.453}, "sites": [["Co", "2g", 0, 0, 0.2104], ["Co", "2g", 0, 0, 0.4039], ["Pt", "1a", 0, 0, 0], ["Ga", "1d", 0.5, 0.5, 0.5], ["Ga", "2h", 0.5, 0.5, 0.1175], ["Ga", "2h", 0.5, 0.5, 0.3083]], "relaxed_in": "r²SCAN", "starting_structure": "a calculated one from the Alexandria database"}, "ground_state": {"method": "r²SCAN", "program": "our DFT code", "energy_above_hull_meV_per_atom": 58, "magnetic_order": "antiferromagnetic"}, "notes_on_the_results": {"notes": ["Within 1.5 eV of the Fermi level the density of states, per eV and atom and averaged over about 0.1 eV, is highest (1.71) at the lower end of that range. Within 1.5 eV of the Fermi level it is lowest (0.31) at +0.30 eV."]}, "run_times": {"this_property": ["Our DFT code, r²SCAN single point with density of states (20 atoms, 432 k-points, 1,452-point k-mesh for the density of states, spin-polarised): 92 s on 16 vCPUs (AMD EPYC)."]}}